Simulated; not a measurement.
{"formula": "C3H6N2O", "space_group": "I4_1/a", "property": "orbital make-up of the electronic states", "method": {"name": "r²SCAN+rVV10, with Löwdin's projections of the states", "program": "our DFT code", "known_error": "In our tests on 61 crystals, our DFT code and VASP agreed within 0.05 eV on a centre and 1 point on a share nine times in ten, but another choice of orbitals often changes a share by 10 to 60% of itself, and typically moves a centre by 0.1 eV, or by 0.3 for an early metal's d and 0.7 for a metal's p."}, "notes": ["Our DFT code projects the states on free atoms' orbitals, made orthogonal by Löwdin's method, and our own script averages over energy, so counts and shares are approximate.", "A shell's centre is the mean energy of the middle 80% of its filled states, over all its element's atoms, and its marks are the means around their 10% and 90% points. Its count includes its share of the bonds, so a formally empty shell has one too.", "Energies are from the valence-band top, and states are counted down to −12 eV. A shell may have gaps between its marks, so its centre is a mean and needn't be a level. Weight in a distant band can pull a mark far out, and the centre too.", "The shares of the highest filled and the lowest empty state are means over any states that are degenerate with them. Those within 0.3 eV can differ, since a flatter band nearby can outweigh that state.", "The rest of the states lies in shells that aren't named, such as most elements' outer s, or in no orbital, as between the atoms.", "The remaining notes are on the crystal's structure and ground state.", "In a crystal of molecules, the gap in r²SCAN+rVV10 was typically 35 to 45% narrower than by G₀W₀ in our tests."], "caution": "Some of these results are doubtful; see the notes after them.", "values": {"filled_shells": {"C 2p": {"electrons_per_atom": 2.5, "centre_eV": -5.47, "lower_mark_eV": -8.9, "upper_mark_eV": -3.5}, "H 1s": {"electrons_per_atom": 0.6, "centre_eV": -6.1, "lower_mark_eV": -10.5, "upper_mark_eV": -1.9}, "O 2p": {"electrons_per_atom": 4.7, "centre_eV": -2.87, "lower_mark_eV": -6.7, "upper_mark_eV": -0.9}, "N 2p": {"electrons_per_atom": 3.9, "centre_eV": -4.99, "lower_mark_eV": -10.4, "upper_mark_eV": -0.3}}, "shares_within_0.3_eV_of_the_valence_band_top_percent": {"N 2p": 74, "H 1s": 14, "C 2p": 8, "O 2p": 1, "the rest": 3}, "shares_within_0.3_eV_of_the_conduction_band_bottom_percent": {"C 2p": 37, "H 1s": 20, "N 2p": 12, "O 2p": 10, "the rest": 22}, "shares_of_the_highest_filled_state_percent": {"N 2p": 76, "H 1s": 11, "C 2p": 9, "the rest": 4}, "shares_of_the_lowest_empty_state_percent": {"C 2p": 33, "H 1s": 23, "N 2p": 10, "O 2p": 9, "the rest": 25}}, "structure": {"origin_choice": 2, "cell": {"a": 7.516, "c": 13.039}, "sites": [["C", "8e", 0, 0.25, 0.3251], ["C", "16f", 0.0079, 0.1482, 0.7575], ["H", "16f", 0.0132, 0.5191, 0.893], ["H", "16f", 0.086, 0.4145, 0.7051], ["H", "16f", 0.1423, 0.1051, 0.736], ["O", "8e", 0, 0.25, 0.02], ["N", "16f", 0.0308, 0.3944, 0.8642]], "relaxed_in": "r²SCAN+rVV10", "starting_structure": "a measured one from the Crystallography Open Database"}, "ground_state": {"method": "r²SCAN+rVV10", "program": "our DFT code", "energy_above_hull_meV_per_atom": 110, "magnetic_order": "none"}, "notes_on_the_results": {"notes": ["What a shell has below the lowest energy that is counted, as in the 2s bands of N, O and F, is left out, so its count can be short. That limit may run through a band here, so the marks and centres of H 1s and N 2p may depend on it."]}, "run_times": {"this_property": ["Our DFT code, r²SCAN+rVV10 single point with density of states (48 atoms, 4×4×4 k-mesh, 9×9×9 k-mesh for the density of states): 38 s on 16 vCPUs (AMD EPYC)."]}}